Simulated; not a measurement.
{"formula": "SrAgSbTe3", "space_group": "P2_1/m", "property": "Bader charges", "method": {"name": "r²SCAN+rVV10, with Bader's analysis of the density", "program": "our DFT code", "known_error": "In our tests on over 100 crystals, our DFT code's and VASP's mean charges of an element differed by 0.01 e in the median, and by about 0.3 e at most, in perchlorates, where our DFT code's match a calculation with all the electrons."}, "notes": ["Sites are numbered by element in the order of the structure's list, and are given only where an element's atoms differ by 0.05 e or more.", "A Bader charge is not an oxidation state: in a salt it's usually smaller, and in an alloy it also counts how the atoms share the space.", "Our own script averages the atoms' charges, and gives any maximum of the density on a bond between two like atoms of a non-metal or metalloid to those atoms.", "The values leave out spin–orbit coupling.", "The remaining notes are on the crystal's structure and ground state.", "r²SCAN+rVV10 puts Cu's and Ag's filled d levels too high, so such a compound's gap is typically 0.6 to 1.1 eV too narrow, and can close.", "With spin–orbit coupling a gap in r²SCAN+rVV10 is usually too narrow, so it needn't be nearer the real one than the gap without."], "structure": {"cell": {"a": 8.946, "b": 4.425, "c": 9.771, "beta": 102.9}, "sites": [["Ag", "2e", 0.0739, 0.25, 0.0805], ["Sr", "2e", 0.1842, 0.25, 0.7567], ["Sb", "2e", 0.6702, 0.25, 0.6494], ["Te", "2e", 0.1037, 0.25, 0.383], ["Te", "2e", 0.5672, 0.25, 0.337], ["Te", "2e", 0.7433, 0.25, 0.9798]], "relaxed_in": "r²SCAN+rVV10", "starting_structure": "a calculated one from the Alexandria database"}, "values": {"mean_charges_e": {"Ag": 0.04, "Sr": 1.48, "Sb": 0.73, "Te": -0.75}, "charges_of_unlike_sites_e": {"Te1": -0.8, "Te2": -0.73, "Te3": -0.72}, "mean_basin_volumes_Å3": {"Ag": 21.1, "Sr": 20.7, "Sb": 24.5, "Te": 40.7}}, "ground_state": {"method": "r²SCAN+rVV10", "program": "our DFT code", "energy_above_hull_meV_per_atom": 42, "magnetic_order": "none"}, "run_times": {"this_property": ["Our DFT code, r²SCAN+rVV10 single point with Bader charges (12 atoms, 100 k-points): 14 s on 16 vCPUs (AMD EPYC)."]}}